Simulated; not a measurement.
{"formula": "Sc3SiSe2", "space_group": "Immm", "property": "plasma frequency and Fermi velocity", "method": {"name": "r²SCAN", "program": "The DFT code and BoltzTraP2 26.3.1", "known_error": "In our tests on 28 metals, its plasma frequencies missed the measured ones by 13% in the median and were mostly too high, most of all in the magnets Fe and FeSn, at 1.7 and 2.6 times the measured."}, "notes": ["BoltzTraP2 interpolated the bands from 290 irreducible k-points. The sums over the Fermi surface are at 300 K, without spin–orbit coupling. The plasma frequency is Drude's, unscreened. All electrons are taken to have one mean free path λ, which isn't calculated. Correlations that make electrons heavier are left out."], "values": {"plasma_frequency_eV": 3.82, "rms_fermi_velocity_1e5_m_per_s": 5.99, "resistivity_times_mean_free_path_1e-16_ohm_m2": 20.7, "lowest_plasma_frequency_eV": 3.54, "highest_plasma_frequency_eV": 4.26, "resistivity_times_mean_free_path_along_best_axis_1e-16_ohm_m2": 17.9, "resistivity_times_mean_free_path_along_worst_axis_1e-16_ohm_m2": 23.8}, "structure": {"cell": {"a": 3.857, "b": 5.446, "c": 11.713}, "sites": [["Sc", "2a", 0, 0, 0], ["Sc", "4i", 0, 0, 0.3441], ["Si", "2d", 0.5, 0, 0.5], ["Se", "4j", 0.5, 0, 0.1694]], "relaxed_in": "r²SCAN", "starting_structure": "a calculated one from the Alexandria database"}, "ground_state": {"method": "r²SCAN", "program": "dft", "energy_above_hull_meV_per_atom": 0, "magnetic_order": "none"}, "notes_on_the_results": {"notes": ["The plasma frequency is 4.26 eV along b, 3.62 along c and 3.54 along a, with a root mean square of 3.82. On their own k-mesh, these sums have 0.32 states per eV and atom at the Fermi level.", "The resistivity times λ is 17.9 × 10⁻¹⁶ Ω m² along b, 21.3 along c and 23.8 along a, with a harmonic mean of 20.7."]}, "run_times": {"this_property": ["r²SCAN single point with band energies (6 atoms, 432 k-points, bands at 110 k-points): 20 s on 4 vCPUs (AMD EPYC).", "r²SCAN single point with band energies, 2 runs (6 atoms, 432 k-points): 7 s (bands at 290 k-points) and 11 s (bands at 320 k-points) on 16 vCPUs (AMD EPYC).", "BoltzTraP2, band interpolation and Boltzmann transport, 2 runs (6 atoms, 4 bands): 6 s (110 irreducible k-points) and 6 s (290 irreducible k-points) on 4 vCPUs (AMD EPYC).", "Together these used 6.9 vCPU-minutes."]}}